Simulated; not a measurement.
{"formula": "HgCdTe2", "space_group": "P-4m2", "property": "thermal expansion", "method": {"name": "the quasi-harmonic approximation to first order (Grüneisen's relation), by finite displacements in r²SCAN+rVV10", "program": "The DFT code for the forces and stresses, with our own scripts for the phonons and their sums", "known_error": "In our test of r²SCAN on 31 insulators without moments, mostly simple and all bonded in three dimensions, the mean coefficient near 300 K was typically 9% from the measured one, and nine in ten were within 20%, while the seven whose axes were compared, all uniaxial, were typically 1 × 10⁻⁶/K off along an axis and 4 at worst, which a crystal that expands more may exceed."}, "notes": ["The phonons are frozen waves at 8 special wavevectors, in supercells of up to 24 atoms, with the crystal pulled and pushed by up to 0.8%.", "The modes and the stiffness are kept as at 0 K, so above 300 K a real crystal's coefficient usually rises further than these do.", "The full quasi-harmonic approximation, which lets the crystal soften as it swells and here, as a simplification, takes each frequency as a straight line in the strain, tends to overshoot in insulators.", "The listed modes are at the volume of 0 K, and their Grüneisen parameters are for pressure from all sides. A single mode's is less sure than a group's, above all at a low frequency.", "Left out are defects, melting and other changes of phase, and any anharmonicity beyond the modes' shift with strain.", "A mean coefficient is over the directions, and at one temperature unless a range is named. The bulk moduli are Reuss's bound. Those at 0 and 300 K are the static lattice's at those temperatures' volumes, so they have only the softening that comes from swelling. The modes are grouped by frequency, and their Grüneisen parameters are weighted by heat capacity. Those, the thermal pressures and any compliances are at the volume of 0 K with zero-point motion, and the mean coefficient is the thermal pressure over three times the modulus there.", "Wavevectors q are in the reciprocal axes of the conventional cell.", "The values leave out spin–orbit coupling.", "The remaining notes are on the crystal's structure and ground state.", "The ground state's two gaps alone don't show whether spin–orbit coupling has inverted the bands.", "With spin–orbit coupling a gap in r²SCAN+rVV10 is usually too narrow, unless the bands are inverted, so it needn't be nearer the real one than the gap without."], "caution": "The crystal's structure or ground state is in some doubt; see the notes after the results.", "values": {"mean_linear_expansion_at_300_K_1e-6_per_K": 3.9, "expansion_by_axis_at_300_K_1e-6_per_K": {"a": 3.4, "b": 3.4, "c": 5.1}, "thermal_pressure_by_axis_at_300_K_MPa_per_K": {"a": 0.49, "b": 0.49, "c": 0.52}, "compliances_at_0_K_per_TPa": {"S11 + S12": 26.9, "S13": -19.1, "S33": 46.3}, "mean_linear_expansion_by_temperature_1e-6_per_K": {"100 K": 1.8, "200 K": 3.5, "300 K": 3.9, "400 K": 4.1, "500 K": 4.1, "700 K": 4.2, "1000 K": 4.2, "1300 K": 4.2}, "mean_linear_expansion_from_300_to_1000_K_1e-6_per_K": 4.2, "fully_quasi_harmonic_expansion_at_300_K_1e-6_per_K": 4.1, "mean_gruneisen_parameter_at_300_K": 0.43, "mean_frequency_by_third_of_the_modes_cm-1": {"lowest": 28, "middle": 104, "highest": 144}, "gruneisen_parameter_by_third_of_the_modes": {"lowest": -2.0, "middle": 1.5, "highest": 1.8}, "part_of_mean_expansion_by_third_of_the_modes_1e-6_per_K": {"lowest": -6.2, "middle": 4.6, "highest": 5.5}, "thermal_pressure_at_300_K_MPa_per_K": 0.5, "zero_point_swelling_percent_of_volume": 0.26, "volume_at_300_K_Å3_per_atom": 34.81, "density_at_300_K_g_per_cm3": 6.78, "static_bulk_modulus_GPa": 43, "bulk_modulus_at_0_K_GPa": 42, "bulk_modulus_at_300_K_GPa": 42, "heat_capacity_at_constant_pressure_at_300_K_J_per_K_mol_atoms": 24.5, "specific_heat_at_300_K_J_per_g_K": 0.172, "calculated_wavevectors": [{"at": "q = (1/6, 0, 0)", "percent_of_zone": 7.4, "modes_as_cm-1_and_gruneisen_parameter": [[12, -1.6], [19, -0.4], [23, -5.3], [29, -1.4], [38, 0.4], [98, 1.6], [119, 2.1], [125, 1.6], [134, 1.8], [137, 1.7], [147, 2.0], [157, 1.6]]}, {"at": "q = (1/6, 0, 1/3)", "percent_of_zone": 14.8, "modes_as_cm-1_and_gruneisen_parameter": [[19, -2.6], [22, -0.9], [28, -2.7], [33, -1.1], [59, 1.0], [86, 1.4], [120, 2.2], [121, 2.0], [134, 1.6], [144, 1.8], [145, 2.0], [155, 1.5]]}, {"at": "X", "percent_of_zone": 3.7, "modes_as_cm-1_and_gruneisen_parameter": [[21, -2.4], [30, -2.2], [33, -0.7], [39, -0.6], [81, 1.2], [87, 1.1], [120, 2.2], [126, 1.7], [137, 1.5], [141, 2.1], [145, 2.0], [155, 1.7]]}, {"at": "q = (1/2, 0, 1/3)", "percent_of_zone": 7.4, "modes_as_cm-1_and_gruneisen_parameter": [[18, -4.0], [24, -2.4], [27, -3.2], [29, -1.9], [85, 0.9], [92, 1.0], [120, 2.2], [131, 1.8], [131, 1.8], [144, 1.9], [145, 2.0], [148, 1.8]]}, {"at": "q = (1/3, 1/6, 0)", "percent_of_zone": 14.8, "modes_as_cm-1_and_gruneisen_parameter": [[23, -1.8], [28, -1.4], [31, -1.6], [40, -1.2], [71, 1.3], [95, 1.4], [122, 1.7], [126, 2.0], [137, 1.7], [138, 1.9], [147, 2.0], [156, 1.7]]}, {"at": "q = (1/3, 1/6, 1/3)", "percent_of_zone": 29.6, "modes_as_cm-1_and_gruneisen_parameter": [[23, -2.2], [25, -1.9], [31, -1.4], [40, -1.0], [78, 1.1], [90, 1.2], [124, 2.0], [125, 1.9], [136, 1.7], [141, 1.9], [145, 1.9], [154, 1.8]]}, {"at": "q = (1/2, 1/3, 0)", "percent_of_zone": 7.4, "modes_as_cm-1_and_gruneisen_parameter": [[18, -5.9], [25, -3.9], [26, -3.7], [36, -2.7], [99, 1.4], [100, 1.3], [127, 1.6], [129, 1.9], [132, 1.7], [143, 2.0], [148, 2.0], [149, 1.9]]}, {"at": "q = (1/2, 1/3, 1/3)", "percent_of_zone": 14.8, "modes_as_cm-1_and_gruneisen_parameter": [[20, -3.6], [30, -2.5], [32, -1.4], [42, -1.2], [94, 1.3], [97, 1.3], [123, 1.8], [127, 1.6], [137, 1.9], [143, 2.0], [144, 2.0], [154, 1.9]]}]}, "structure": {"cell": {"a": 4.615, "c": 6.511}, "sites": [["Hg", "1a", 0, 0, 0], ["Cd", "1c", 0.5, 0.5, 0.5], ["Te", "2g", 0, 0.5, 0.2511]], "relaxed_in": "r²SCAN+rVV10", "starting_structure": "an ordered model of a disordered alloy, made by putting other elements into a structure from the Materials Project or the Crystallography Open Database and relaxing it with the learned potential PET-OMat"}, "ground_state": {"method": "r²SCAN+rVV10", "program": "dft", "energy_above_hull_meV_per_atom": 5, "magnetic_order": "none"}, "notes_on_the_results": {"notes": ["As a check, a set that samples the zone more coarsely (6 special wavevectors, in supercells of up to 16 atoms) gives a mean coefficient of 3.6 × 10⁻⁶/K and a mean Grüneisen parameter of 0.39. Along an axis the two sets' coefficients differ by up to 0.7 × 10⁻⁶/K. Both sets were chosen by the learned potentials PET-OMAD and PET-MAD, which give 0.1 and 14.8 × 10⁻⁶/K for the mean coefficient, on structures that the potentials relaxed and DFT didn't.", "In the coarser set of wavevectors, the Grüneisen parameters of the groups of modes differ by up to 0.14, and their mean frequencies by up to 1%.", "Modes with a negative Grüneisen parameter, which stiffen as the crystal swells, take 6.3 × 10⁻⁶/K from the mean coefficient, which is 62% of what the rest adds. In the coarser set that share is 65%. They lie at 26 cm⁻¹ on average, with 47% of their kinetic energy on Hg.", "In DFT the crystal has no imaginary mode at the wavevectors that were calculated for these numbers, near the volume that zero-point motion gives it. It is stable throughout the zone in the learned potentials PET-OMAD, PET-MAD and PET-OMat, on structures that the potentials relaxed and DFT didn't.", "A separate calculation of its harmonic spectrum, by frozen waves, found no imaginary mode at its own wavevectors.", "The remaining notes are on the crystal's structure and ground state.", "In r²SCAN+rVV10, a gap as narrow as this crystal's is often half the real one, or less."]}, "run_times": {"this_property": ["The learned potential PET-OMAD, relaxation, and quasi-harmonic phonons in supercells (4-atom unit cell): 52 s on 4 vCPUs (AMD EPYC).", "The learned potential PET-MAD, relaxation, and quasi-harmonic phonons in supercells (4-atom unit cell): 84 s on 4 vCPUs (AMD EPYC).", "The learned potential PET-OMat, relaxation, and quasi-harmonic phonons in supercells (4-atom unit cell): 55 s on 4 vCPUs (AMD EPYC).", "r²SCAN+rVV10 single point, 12 runs (4 atoms, 392 k-points): 10 to 16 s each on 4 vCPUs (AMD EPYC), summing to 2.6 min.", "r²SCAN+rVV10 single point, 300 runs: from 19 s (8 atoms, 210 k-points) to 2.6 min (24 atoms, 72 k-points) on 16 vCPUs, summing to 5.2 h.", "Together these used 84 vCPU-hours."]}}